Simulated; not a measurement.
{"formula": "Na3Mn2PuSe6", "space_group": "C2/m", "property": "orbital make-up of the electronic states", "method": {"name": "r²SCAN, with Löwdin's projections of the states", "program": "our DFT code", "known_error": "In our tests on 61 crystals, our DFT code and VASP agreed within 0.05 eV on a centre and 1 point on a share nine times in ten, but another choice of orbitals often changes a share by 10 to 60% of itself, and typically moves a centre by 0.1 eV, or by 0.3 for an early metal's d and 0.7 for a metal's p."}, "notes": ["Our DFT code projects the states on free atoms' orbitals, made orthogonal by Löwdin's method, and our own script averages over energy, so counts and shares are approximate.", "A shell's centre is the mean energy of the middle 80% of its filled states, over all its element's atoms, and its marks are the means around their 10% and 90% points. Its count includes its share of the bonds, so a formally empty shell has one too.", "Energies are from the Fermi level, and states are counted down to −12 eV, or −17 for Pu 6d and Se 4p. A shell may have gaps between its marks, so its centre is a mean and needn't be a level. Weight in a distant band can pull a mark far out, and the centre too.", "In reality the 5f states of Pu are much changed by spin–orbit coupling and by correlation, which are left out, so their figures are only a rough guide.", "Densities of states are of both spins, and are converged to about 5%, except beside narrow peaks and in dips. Those at the Fermi level are averaged over about 0.1 eV, so beside a steep edge they take in its tail.", "The rest of the states lies in shells that aren't named, such as most elements' outer s, or in no orbital, as between the atoms. Most metals' empty p shells aren't projected on, so their neighbours' counts and shares take in part of that weight.", "The d shell of Pu is wide enough to take in part of the neighbours' states, so its weight in the filled states and at the Fermi level can be too high.", "These states are calculated without spin–orbit coupling, which would split Se 4p.", "The remaining notes are on the crystal's structure and ground state.", "A partly filled 5f shell has several states in r²SCAN, and a calculation can end in one that is up to 0.1 eV per atom above the lowest, with another gap and another ranking of the magnetic orders.", "r²SCAN puts the filled 5f levels of plutonium too high and the empty ones too low, which can close a gap, and then makes its magnetic order unreliable.", "Without a U, r²SCAN can turn an insulating sulfide or selenide with moments into a metal, as r²SCAN did GaV₄S₈ in our tests, though most such metals had no gap in HSE06 either.", "r²SCAN can give a metal moments that are too large, or that the real one lacks, and can choose the wrong order."], "caution": "The crystal's structure or ground state is in some doubt; see the notes after the results.", "structure": {"cell": {"a": 6.734, "b": 11.974, "c": 7.287, "beta": 107.98}, "sites": [["Na", "2a", 0, 0, 0], ["Na", "4g", 0, 0.3364, 0], ["Mn", "4h", 0, 0.1654, 0.5], ["Pu", "2d", 0, 0.5, 0.5], ["Se", "4i", 0.2271, 0, 0.7224], ["Se", "8j", 0.2526, 0.3251, 0.716]], "relaxed_in": "r²SCAN", "starting_structure": "a calculated one from the Alexandria database"}, "values": {"filled_shells": {"Mn 3d": {"electrons_per_atom": 5.3, "centre_eV": -3.28, "lower_mark_eV": -4.2, "upper_mark_eV": -1.5}, "Pu 6d": {"electrons_per_atom": 2.4, "centre_eV": null, "lower_mark_eV": null, "upper_mark_eV": -1.8}, "Pu 5f": {"electrons_per_atom": 5.1, "centre_eV": -1.47, "lower_mark_eV": -2.3, "upper_mark_eV": -0.6}, "Se 4p": {"electrons_per_atom": 4.8, "centre_eV": -2.53, "lower_mark_eV": -4.2, "upper_mark_eV": -1.0}}, "states_at_the_fermi_level_per_eV_per_atom": 0.28, "mean_states_per_eV_per_atom_in_ranges_from_the_fermi_level": {"−1.5 to 0 eV": 0.52, "−0.3 to 0 eV": 0.39, "0 to 0.3 eV": 0.28, "0 to 1.5 eV": 0.22}, "shares_at_the_fermi_level_percent": {"Se 4p": 64, "Mn 3d": 19, "Pu 5f": 11, "Pu 6d": 2, "the rest": 3}, "states_at_the_fermi_level_per_eV_per_atom_of_its_element": {"Mn 3d": 0.33, "Pu 6d": 0.059, "Pu 5f": 0.38, "Se 4p": 0.36}}, "ground_state": {"method": "r²SCAN", "program": "our DFT code", "energy_above_hull_meV_per_atom": 13, "magnetic_order": "ferromagnetic"}, "notes_on_the_results": {"notes": ["Part of Pu 6d lies far down, among the s bands, which pull its lower mark down to −12.7 eV, and can pull its centre too, which comes out at −4.97 eV, so neither is given as a value.", "Within 1.5 eV of the Fermi level the density of states, per eV and atom and averaged over about 0.1 eV, is highest (0.93) at the lower end of that range. Unaveraged, it is under 0.002, as in a gap or a very light band, from about +0.88 to +1.58 eV.", "The remaining notes are on the crystal's structure and ground state.", "The ground state's moments on plutonium are the spins alone, without the orbital moments that spin–orbit coupling brings. The real moments on plutonium, and their order, may be quite different, or they may vanish."]}, "run_times": {"this_property": ["Our DFT code, r²SCAN single point with density of states (12 atoms, 245 k-points, 1,440-point k-mesh for the density of states, spin-polarised): 95 s on 16 vCPUs (AMD EPYC)."]}}